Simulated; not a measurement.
{"material": "amorphous Si₅₇Mg₃₇Ge₆ oxide", "family": "silicate glasses and oxynitrides", "design": {"base": "Si", "second": "Mg", "second_percent": 37, "third": "Ge", "third_percent": 6, "fourth": null, "fourth_percent": 0, "nitrogen": 0}, "nominal_atomic_percent": {"Ge": 2.28, "Mg": 14.07, "O": 61.98, "Si": 21.67}, "method": "One cell of this glass, which learned potentials quenched from the melt and DFT then relaxed. One cell's values scatter about the glass's. Springs kept the hot anions from pairing. So fast a quench leaves more disorder than a real glass has, and the composition may really crystallise or unmix. VASP then calculated the cells in r²SCAN+rVV10 at one k-point, without spin. A cell counts as relaxed if no force is over 0.15 eV/Å. A learned potential proposes how the ions follow a strain or a field, and directions in which it slides are pinned. That can leave one cell's modulus a fifth too high. The moduli are Voigt's averages, an upper bound. Neighbours are counted within 1.32 times the cation's usual distance to its three nearest anions, and their means are over the cations. The mean bond length averages each kind of bond's median. The formation energy is from the elements' crystals and molecules, whose runs had their own cutoff and k-meshes, with no correction. The electrons' responses are plain r²SCAN's. The spectrum is of independent electrons on a finer mesh, with the empty bands raised by HSE06's shift. Tauc's line is fitted where α is 30,000 to 200,000 per cm, and no gap is given where it ends well below the cells' lowest transitions. The index is at 633 nm, from ε∞ in a finite field, with that spectrum's dispersion.", "check_against_measurements": {"summary": "Against measurements on dense films and bulk glasses of oxides and oxynitrides, this method's mean error, and its root-mean-square error in a change, were: density 1% low and 5% (45 cases); Young's modulus 18% low and 21% (29 cases); index 1% high and 3% (34 cases); dielectric constant κ 3% low and 37% (76 cases); Tauc gap 13% low and 23% (31 cases, and 1 with no value). Over amorphous materials of all sorts, they were 1% high and 2% for 50 bond lengths, and 1% high and 13% for 53 coordination numbers. No formation energy or thermal conductivity was compared.", "properties": {"density": {"bar": "met", "least_change_taken_as_resolved": "12%"}, "Young's modulus": {"bar": "missed, with an error in a change of 21% (23% among films), against a bar of 11% and 64% for predicting no change", "least_change_taken_as_resolved": "26%"}, "refractive index": {"bar": "missed, with an error in a change of 4.1% among films, against a bar of 3.5% and 19% for predicting no change", "least_change_taken_as_resolved": "7%"}, "dielectric constant κ": {"bar": "missed, with an error in a change of 37% (45% among films), against a bar of 15% and 90% for predicting no change", "least_change_taken_as_resolved": "57%"}, "Tauc gap": {"bar": "missed, with an error in a change of 23%, against a bar of 9% and 39% for predicting no change", "least_change_taken_as_resolved": "26%"}, "mean bond length": {"bar": "missed, with an error in a change of 2.7% among films, against a bar of 2% and 22% for predicting no change", "least_change_taken_as_resolved": "4%"}, "mean coordination number": {"bar": "missed, with an error in a change of 13% (15% among films), against a bar of 10% and 69% for predicting no change", "least_change_taken_as_resolved": "17%"}}}, "atoms_in_the_cell": {"Ge": 2, "Mg": 14, "O": 60, "Si": 21}, "density_g_per_cm3": 2.774, "youngs_modulus_gpa": 91.985, "mean_coordination": 4.324, "mean_bond_length_angstrom": 1.809, "formation_energy_ev_per_atom": -2.901, "bulk_modulus_gpa": 58.095, "shear_modulus_gpa": 37.208, "failures": [], "structure_from_the_learned_potential": {"cubic_cell_side_angstrom": 10.703, "positions_angstrom": {"Ge": [[0.697, 4.64, 8.334], [7.11, 7.887, 6.753]], "Mg": [[4.699, 10.13, 8.434], [6.07, 2.996, 1.812], [1.782, 3.928, 2.419], [1.412, 6.712, 10.242], [0.425, 7.074, 3.165], [3.251, 1.719, 0.917], [5.661, 1.428, 6.615], [4.994, 4.796, 5.927], [9.153, 5.065, 6.272], [1.983, 5.535, 5.391], [9.857, 7.816, 5.454], [7.226, 6.46, 1.624], [8.652, 6.385, 8.872], [7.517, 2.44, 4.216]], "O": [[3.394, 2.788, 2.618], [3.739, 6.313, 6.265], [8.044, 9.281, 6.12], [8.556, 6.455, 0.136], [4.325, 1.248, 4.631], [0.363, 6.379, 1.242], [0.507, 4.711, 6.63], [5.093, 4.728, 8.142], [5.741, 3.141, 3.778], [8.708, 6.98, 6.807], [5.308, 8.612, 7.014], [1.878, 10.596, 0.755], [3.928, 0.655, 7.033], [7.218, 1.04, 5.565], [2.861, 0.322, 9.254], [0.346, 3.074, 9.065], [2.131, 5.814, 3.341], [5.189, 1.788, 0.397], [10.627, 6.018, 9.067], [2.722, 9.778, 4.978], [2.768, 8.566, 7.268], [1.248, 7.549, 5.295], [0.343, 10.45, 9.095], [7.611, 0.869, 10.652], [8.571, 3.963, 4.726], [9.011, 10.499, 1.971], [9.864, 8.518, 3.606], [0.087, 3.755, 3.191], [6.222, 3.292, 6.613], [5.315, 9.498, 4.344], [2.109, 8.258, 2.402], [4.344, 7.244, 3.582], [10.015, 1.639, 0.496], [1.353, 1.279, 7.25], [8.831, 5.366, 2.365], [9.929, 4.167, 0.35], [0.757, 10.46, 3.033], [3.475, 6.356, 1.187], [7.933, 4.794, 7.902], [4.314, 7.089, 8.771], [0.478, 9.604, 6.535], [2.368, 5.188, 8.852], [5.993, 0.855, 8.537], [6.725, 3.094, 9.447], [10.098, 5.971, 4.523], [9.404, 0.242, 4.546], [7.846, 2.176, 2.216], [4.178, 4.364, 10.491], [5.325, 9.204, 9.978], [9.39, 0.636, 7.143], [3.448, 10.525, 2.67], [5.827, 4.934, 1.745], [5.816, 6.656, 0.028], [6.368, 7.087, 5.295], [1.907, 8.483, 9.98], [6.988, 7.539, 8.571], [1.638, 2.947, 0.658], [3.279, 2.808, 8.457], [3.511, 3.834, 5.077], [6.794, 7.867, 2.785]], "Si": [[6.329, 1.555, 9.935], [6.611, 3.914, 8.057], [0.162, 2.911, 0.001], [5.625, 7.744, 9.528], [2.013, 9.899, 2.229], [1.694, 10.017, 9.915], [4.818, 5.543, 0.69], [9.88, 10.073, 3.258], [2.824, 1.342, 7.923], [9.595, 4.657, 3.685], [8.471, 0.129, 5.873], [4.038, 7.545, 7.241], [3.734, 4.286, 8.943], [3.088, 6.925, 2.667], [8.607, 1.171, 1.189], [0.179, 0.185, 7.538], [4.0, 10.426, 4.225], [4.185, 2.799, 4.029], [1.838, 8.87, 5.974], [9.668, 5.624, 0.935], [5.787, 7.954, 3.968]]}}, "structure_relaxed_by_dft": {"cubic_cell_side_angstrom": 10.681, "positions_angstrom": {"Ge": [[0.698, 4.626, 8.315], [7.087, 7.869, 6.751]], "Mg": [[4.678, 10.107, 8.417], [6.055, 2.986, 1.81], [1.782, 3.939, 2.402], [1.43, 6.693, 10.225], [0.428, 7.05, 3.166], [3.241, 1.732, 0.908], [5.642, 1.432, 6.598], [5.007, 4.809, 5.903], [9.136, 5.044, 6.261], [1.99, 5.515, 5.388], [9.834, 7.781, 5.443], [7.215, 6.446, 1.625], [8.649, 6.395, 8.851], [7.498, 2.431, 4.201]], "O": [[3.394, 2.801, 2.601], [3.725, 6.296, 6.265], [8.023, 9.261, 6.113], [8.537, 6.451, 0.136], [4.307, 1.256, 4.622], [0.374, 6.346, 1.242], [0.515, 4.697, 6.609], [5.104, 4.745, 8.131], [5.732, 3.143, 3.773], [8.686, 6.96, 6.796], [5.293, 8.593, 7.011], [1.879, 10.591, 0.751], [3.917, 0.637, 7.002], [7.189, 1.039, 5.544], [2.846, 0.333, 9.225], [0.345, 3.053, 9.038], [2.129, 5.799, 3.337], [5.175, 1.775, 0.4], [10.613, 6.009, 9.056], [2.708, 9.755, 4.964], [2.748, 8.553, 7.265], [1.243, 7.522, 5.281], [0.333, 10.435, 9.071], [7.599, 0.852, 10.62], [8.552, 3.94, 4.72], [8.993, 10.457, 1.961], [9.85, 8.492, 3.603], [0.088, 3.741, 3.166], [6.209, 3.292, 6.604], [5.305, 9.476, 4.354], [2.1, 8.242, 2.392], [4.341, 7.226, 3.563], [10.003, 1.621, 0.495], [1.344, 1.292, 7.216], [8.806, 5.35, 2.36], [9.88, 4.146, 0.335], [0.759, 10.448, 3.027], [3.459, 6.338, 1.173], [7.946, 4.776, 7.902], [4.289, 7.081, 8.777], [0.465, 9.591, 6.516], [2.37, 5.176, 8.836], [5.975, 0.85, 8.509], [6.712, 3.086, 9.439], [10.07, 5.953, 4.514], [9.381, 0.241, 4.535], [7.832, 2.164, 2.207], [4.182, 4.341, 10.471], [5.304, 9.2, 9.973], [9.357, 0.658, 7.125], [3.456, 10.498, 2.664], [5.816, 4.924, 1.756], [5.808, 6.641, 0.041], [6.339, 7.055, 5.293], [1.905, 8.469, 9.965], [6.965, 7.512, 8.564], [1.635, 2.958, 0.648], [3.293, 2.808, 8.415], [3.506, 3.838, 5.078], [6.798, 7.857, 2.789]], "Si": [[6.314, 1.541, 9.912], [6.611, 3.912, 8.05], [0.155, 2.901, 10.677], [5.609, 7.737, 9.527], [2.016, 9.886, 2.222], [1.686, 10.005, 9.893], [4.809, 5.527, 0.692], [9.863, 10.049, 3.253], [2.817, 1.345, 7.886], [9.572, 4.636, 3.676], [8.443, 0.13, 5.86], [4.019, 7.529, 7.24], [3.741, 4.283, 8.919], [3.08, 6.913, 2.656], [8.593, 1.153, 1.181], [0.169, 0.201, 7.514], [3.992, 10.405, 4.225], [4.173, 2.804, 4.022], [1.823, 8.848, 5.962], [9.646, 5.606, 0.928], [5.78, 7.935, 3.966]]}}, "run_times": ["melt and quench on the learned potential PET-MAD-S 1.6 (with VASP's single points, to correct its pressure), 6 runs (97 to 100 atoms): 4,791 to 7,715 s each on 4 vCPUs (AMD EPYC).", "r²SCAN+rVV10 relaxation in VASP, 6 runs (97 to 100 atoms): 326 to 623 s each on 16 vCPUs (AMD EPYC, Intel Xeon).", "r²SCAN response to a field in VASP, 4 runs (100 atoms): 896 to 1,931 s each on 16 vCPUs (AMD EPYC).", "r²SCAN+rVV10 force constants in VASP, 4 runs (100 atoms): 839 to 1,338 s each on 16 vCPUs (AMD EPYC).", "r²SCAN+rVV10 elastic constants in VASP, 6 runs (97 to 100 atoms): 1,202 to 2,142 s each on 16 vCPUs (AMD EPYC, Intel Xeon).", "HSE06 levels in VASP, 4 runs (100 atoms): 109 to 216 s each on 16 vCPUs (AMD EPYC).", "r²SCAN optical spectrum in VASP, 4 runs (100 atoms): 380 to 571 s each on 16 vCPUs (AMD EPYC, Intel Xeon)."]}